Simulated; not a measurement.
{"material": "amorphous SiO₂/largely crystalline HfO₂ with an oxide layer of Ac", "family": "dipole layers between amorphous silica and largely crystalline hafnia", "design": {"dopant": "Ac", "codopant": null, "share": 50}, "added_cations_1e14_per_cm2": {"Ac": 7.26}, "method": "Learned potentials made this structure. NEP89 quenched the two films, and PET-MAD relaxed them, and then, with every mass set to 25 u, melted the middle of the stack at 5000 K, held it at 3200 K for 4.5 ps, cooled it to 1400 K in 9 ps and then to 100 K, and relaxed it. r²SCAN at 500 eV (PAW, Γ point, dipole correction) then relaxed it for up to 12 steps, towards 0.12 eV/Å. Atoms tagged 0 stayed where the potentials put them, and those tagged 2 moved as one body. The undoped stacks' and crystalline oxides' values were calculated beforehand in the DFT code, with the same PAW files. A threshold shift is the vacuum step of a blank, which is the same stack with a layer of HfO₂, less this stack's.", "check_against_measurements": "This method missed its check: for six elements, differences between mean shifts were 0.32 V off, where 0.25 was allowed and predicting no change gives 0.44. That supports a large change's direction, and not its size. The other quantities are unchecked. No measured shift was compared for Ac.", "limits": "There is no silicon channel, gate metal or fixed charge, and the layer was put at the interface by hand. The potentials have no explicit long-range electrostatics. PET-MAD's energies favour large dipoles more than r²SCAN's do, so it probably exaggerates differences between layers. The slab's free faces can set its gap. The melt's height is fixed by an assumed volume for each oxide, which the added thickness mostly repeats.", "note": "This is one small glass. Its step scatters from glass to glass by 0.6 to 1.2 V, depending on the layer, so only the mean of many is a prediction. A state's shares are as the DFT code divides it among the atoms, and another division would give other shares.", "zero_of_the_shifts": "The blank only adds HfO₂ to HfO₂, which should shift nothing, yet its vacuum step lies 0.26 ± 0.05 V from that of the stack with no layer, for an unknown cause. So the zero of these shifts is unsure by about that much, and those from the blank were mostly more negative than the measured ones.", "threshold_shift_of_all_cells_V": {"mean": -0.705, "standard_error": 0.076, "cells": 128, "mean_from_the_stack_with_no_layer": -0.44}, "r2SCAN": {"vacuum_step_hafnia_less_silica_eV": -1.292, "slab_gap_eV": 4.07, "highest_filled_state_shares": {"Si": 0.0, "O": 0.93, "Hf": 0.03, "Ac": 0.04}, "lowest_empty_state_shares": {"Si": 0.0, "O": 0.45, "Hf": 0.54, "Ac": 0.0}, "threshold_shift_V": -1.11, "largest_force_left_eV_per_angstrom": 0.511, "dopants": {"Ac": {"effective_coordination_number": 5.68, "oxygen_bond_angstrom": 2.525, "share_of_its_oxygens_on_Si": 0.36, "share_of_its_oxygens_on_Hf": 0.7}}, "Si_O_Si_bridges": 42, "oxygens_on_one_Si": 12, "O_O_bonds": 0}, "structure_from_the_learned_potentials": {"cell_angstrom": [10.5, 10.5, 30.0], "elements": "Si O O O O O Si Si Si O O Si O O O O Si O Si O O Si Si O O O Si O O Si O O Si Si O Si O Si O O Si Si Si O O O O O Si O O O O O O O O O Si O O O Si O Si O Si O O O Si O Hf Hf Hf O O O O O O O O O O O O Hf Hf Hf O O Hf Hf Hf O Hf Hf O Hf Hf O O O O O Hf O O O Hf Hf O Hf O O O Hf O Hf O O O O O O O O Hf O O O O O O Hf Hf Hf O Hf O O O O Ac Ac O Ac Ac Ac O O Ac O O O O Ac O O O O O Ac", "tags": "11100010111010010101100000010100011110001100100101010010101101101001010122221122211221111112112221212121112211112111221221111222221221212221112211111111111111111111", "positions_angstrom": [[9.455, 5.684, 11.546], [8.988, 5.348, 10.034], [4.005, 0.137, 9.552], [1.648, 9.165, 5.776], [3.771, 7.743, 5.398], [7.476, 1.032, 6.039], [0.942, 2.401, 13.4], [8.667, 5.42, 8.453], [0.024, 4.357, 15.582], [1.897, 0.668, 11.229], [6.496, 3.427, 11.063], [5.131, 8.196, 6.186], [0.264, 9.243, 12.187], [7.151, 5.95, 8.333], [3.136, 3.356, 7.342], [8.615, 4.707, 12.512], [9.757, 3.975, 6.43], [1.41, 5.144, 15.315], [4.71, 3.02, 7.314], [6.348, 0.946, 10.444], [1.891, 4.224, 9.636], [0.182, 9.459, 6.392], [2.316, 7.725, 6.095], [6.136, 0.165, 8.062], [9.752, 8.157, 6.055], [8.655, 4.036, 7.619], [6.038, 0.501, 6.502], [4.169, 2.061, 11.26], [9.465, 2.635, 5.625], [1.826, 4.549, 11.247], [4.958, 1.707, 6.376], [1.26, 6.576, 5.676], [10.224, 6.617, 6.24], [3.476, 0.604, 11.029], [2.028, 1.599, 14.182], [5.549, 2.377, 10.362], [9.274, 5.367, 15.761], [5.891, 5.716, 7.344], [1.317, 1.88, 8.643], [0.708, 3.971, 7.147], [5.63, 10.308, 9.508], [4.516, 8.467, 11.201], [0.189, 0.71, 8.802], [9.818, 6.382, 7.812], [7.678, 7.555, 15.158], [0.458, 9.828, 7.968], [9.933, 0.17, 5.677], [5.839, 8.911, 10.322], [9.016, 1.282, 6.393], [1.386, 3.242, 12.108], [6.062, 6.858, 6.17], [10.347, 1.299, 12.734], [9.345, 1.273, 8.014], [4.539, 5.926, 8.235], [10.1, 0.429, 10.273], [2.402, 7.455, 7.705], [9.093, 7.212, 12.002], [9.585, 5.311, 5.502], [0.417, 0.23, 11.633], [3.144, 5.173, 11.924], [4.741, 8.423, 7.756], [3.905, 9.814, 11.933], [9.659, 8.35, 13.02], [5.104, 2.772, 8.858], [7.398, 9.112, 14.722], [5.697, 9.625, 5.679], [1.774, 3.389, 8.212], [0.601, 5.611, 11.602], [5.662, 4.224, 6.744], [9.004, 0.693, 18.411], [3.788, 7.325, 8.512], [3.581, 7.695, 10.078], [4.465, 4.464, 24.162], [7.966, 9.716, 24.18], [6.215, 1.799, 23.065], [7.965, 0.684, 22.787], [2.766, 6.389, 21.045], [7.759, 2.656, 15.775], [6.217, 8.422, 24.549], [4.466, 3.21, 22.577], [7.969, 8.465, 22.594], [8.424, 6.497, 18.154], [8.371, 9.339, 13.39], [6.213, 5.611, 24.594], [6.212, 0.365, 24.601], [3.799, 3.309, 15.793], [6.548, 1.685, 20.899], [2.664, 8.294, 17.842], [1.372, 9.822, 21.0], [5.743, 3.485, 15.705], [7.423, 2.908, 18.424], [4.465, 0.683, 22.78], [5.699, 8.662, 19.111], [8.004, 6.606, 20.108], [4.465, 9.718, 24.177], [0.965, 0.684, 22.78], [0.965, 4.465, 24.167], [8.338, 4.577, 17.472], [4.468, 8.463, 22.593], [5.662, 7.187, 15.758], [7.964, 4.463, 24.165], [5.505, 1.618, 16.763], [2.715, 0.368, 24.598], [3.985, 9.708, 18.527], [9.281, 1.945, 20.883], [1.434, 9.46, 16.86], [2.717, 7.053, 23.074], [9.712, 3.172, 24.54], [1.443, 4.499, 19.47], [4.312, 4.087, 19.348], [4.595, 5.723, 20.398], [8.194, 0.127, 20.164], [9.718, 8.424, 24.55], [7.749, 3.322, 20.462], [1.208, 6.731, 17.952], [9.817, 6.883, 20.912], [7.966, 5.939, 22.782], [9.714, 1.802, 23.069], [1.783, 8.392, 19.75], [9.717, 7.055, 23.075], [2.717, 5.612, 24.595], [10.094, 10.041, 20.519], [6.252, 8.0, 17.455], [6.639, 4.99, 20.541], [7.793, 8.652, 19.747], [2.716, 3.172, 24.532], [0.961, 3.211, 22.583], [9.716, 0.367, 24.602], [2.715, 1.801, 23.063], [7.965, 3.212, 22.58], [4.184, 6.899, 18.812], [9.715, 5.612, 24.595], [0.967, 5.936, 22.781], [9.068, 4.554, 19.518], [0.966, 8.462, 22.593], [7.454, 1.136, 17.16], [0.965, 9.718, 24.176], [6.216, 7.054, 23.073], [6.214, 3.17, 24.534], [1.064, 6.336, 19.995], [10.387, 3.589, 17.031], [3.604, 7.62, 16.088], [4.467, 5.937, 22.776], [2.715, 8.424, 24.547], [3.191, 0.875, 16.055], [8.068, 2.547, 13.144], [8.023, 10.136, 15.837], [0.491, 2.344, 19.181], [2.57, 6.769, 13.923], [2.849, 4.671, 17.453], [4.707, 7.478, 12.411], [2.54, 2.113, 17.921], [9.772, 7.947, 16.633], [6.037, 3.419, 13.774], [6.009, 7.292, 20.745], [6.441, 5.128, 16.666], [2.402, 1.045, 20.737], [4.463, 1.666, 19.468], [0.01, 7.797, 14.269], [5.785, 9.068, 14.726], [10.375, 3.255, 14.332], [4.802, 5.806, 14.526], [6.482, 0.106, 18.848], [5.651, 5.3, 12.287]]}, "structure_after_r2SCAN": {"cell_angstrom": [10.5, 10.5, 30.0], "elements": "Si O O O O O Si Si Si O O Si O O O O Si O Si O O Si Si O O O Si O O Si O O Si Si O Si O Si O O Si Si Si O O O O O Si O O O O O O O O O Si O O O Si O Si O Si O O O Si O Hf Hf Hf O O O O O O O O O O O O Hf Hf Hf O O Hf Hf Hf O Hf Hf O Hf Hf O O O O O Hf O O O Hf Hf O Hf O O O Hf O Hf O O O O O O O O Hf O O O O O O Hf Hf Hf O Hf O O O O Ac Ac O Ac Ac Ac O O Ac O O O O Ac O O O O O Ac", "tags": "11100010111010010101100000010100011110001100100101010010101101101001010122221122211221111112112221212121112211112111221221111222221221212221112211111111111111111111", "positions_angstrom": [[9.618, 5.422, 11.533], [9.016, 5.311, 10.021], [4.059, 0.028, 9.543], [1.648, 9.165, 5.776], [3.771, 7.743, 5.398], [7.476, 1.032, 6.039], [1.198, 2.209, 13.311], [8.667, 5.42, 8.453], [0.246, 4.22, 15.552], [1.945, 0.333, 11.11], [6.333, 3.532, 11.001], [5.131, 8.196, 6.186], [0.136, 9.013, 11.905], [7.151, 5.95, 8.333], [3.136, 3.356, 7.342], [8.912, 4.264, 12.4], [9.757, 3.975, 6.43], [1.535, 5.171, 15.321], [4.71, 3.02, 7.314], [6.342, 0.973, 10.451], [1.982, 4.21, 9.608], [0.182, 9.459, 6.392], [2.316, 7.725, 6.095], [6.136, 0.165, 8.062], [9.752, 8.157, 6.055], [8.655, 4.036, 7.619], [6.038, 0.501, 6.502], [4.111, 1.946, 11.243], [9.465, 2.635, 5.625], [1.962, 4.423, 11.242], [4.958, 1.707, 6.376], [1.26, 6.576, 5.676], [10.224, 6.617, 6.24], [3.525, 0.448, 11.025], [2.415, 1.472, 13.959], [5.478, 2.386, 10.386], [9.443, 5.176, 15.69], [5.891, 5.716, 7.344], [1.317, 1.88, 8.643], [0.708, 3.971, 7.147], [5.69, 10.298, 9.522], [4.656, 8.367, 11.165], [0.189, 0.71, 8.802], [9.818, 6.382, 7.812], [8.039, 7.621, 15.416], [0.458, 9.828, 7.968], [9.933, 0.17, 5.677], [5.955, 8.875, 10.277], [9.016, 1.282, 6.393], [1.429, 3.06, 11.967], [6.062, 6.858, 6.17], [10.595, 1.03, 12.797], [9.345, 1.273, 8.014], [4.539, 5.926, 8.235], [10.103, 0.457, 10.276], [2.402, 7.455, 7.705], [9.062, 6.861, 12.151], [9.585, 5.311, 5.502], [0.452, 0.022, 11.559], [3.251, 5.0, 11.98], [4.741, 8.423, 7.756], [4.058, 9.7, 11.943], [9.74, 8.131, 12.951], [5.104, 2.772, 8.858], [7.541, 9.032, 14.76], [5.697, 9.625, 5.679], [1.774, 3.389, 8.212], [0.734, 5.497, 11.538], [5.662, 4.224, 6.744], [9.193, 0.795, 18.38], [3.788, 7.325, 8.512], [3.617, 7.704, 10.068], [4.737, 4.388, 24.202], [8.237, 9.641, 24.22], [6.487, 1.724, 23.105], [8.237, 0.609, 22.828], [3.056, 6.356, 21.105], [8.007, 2.735, 15.942], [6.489, 8.346, 24.589], [4.738, 3.135, 22.617], [8.241, 8.39, 22.635], [8.785, 6.33, 18.211], [8.474, 9.125, 13.38], [6.485, 5.536, 24.635], [6.484, 0.29, 24.641], [3.961, 3.388, 15.661], [6.82, 1.604, 20.954], [3.02, 8.185, 17.868], [1.667, 9.773, 21.027], [5.884, 3.573, 15.599], [7.402, 2.868, 18.508], [4.737, 0.608, 22.82], [5.938, 8.66, 19.201], [8.266, 6.658, 20.09], [4.737, 9.642, 24.217], [1.237, 0.609, 22.821], [1.237, 4.39, 24.207], [8.555, 4.381, 17.487], [4.74, 8.388, 22.634], [6.014, 6.972, 15.968], [8.236, 4.388, 24.206], [5.653, 1.673, 16.698], [2.987, 0.292, 24.638], [4.267, 9.685, 18.462], [9.529, 1.859, 20.958], [1.906, 9.207, 16.637], [2.989, 6.978, 23.114], [9.984, 3.096, 24.58], [1.703, 4.466, 19.601], [4.586, 4.122, 19.367], [4.893, 5.712, 20.447], [8.488, 0.143, 20.113], [9.99, 8.349, 24.591], [7.997, 3.263, 20.479], [1.536, 6.657, 18.04], [10.066, 6.764, 20.943], [8.238, 5.864, 22.822], [9.986, 1.727, 23.109], [2.108, 8.367, 19.771], [9.989, 6.979, 23.115], [2.989, 5.537, 24.635], [10.445, 10.063, 20.385], [6.558, 7.923, 17.616], [6.992, 5.003, 20.524], [8.062, 8.665, 19.813], [2.988, 3.097, 24.573], [1.233, 3.136, 22.623], [9.988, 0.292, 24.642], [2.987, 1.725, 23.104], [8.237, 3.136, 22.62], [4.501, 6.967, 18.976], [9.987, 5.537, 24.635], [1.239, 5.861, 22.821], [9.392, 4.175, 19.412], [1.238, 8.387, 22.633], [7.56, 1.158, 17.191], [1.237, 9.643, 24.216], [6.488, 6.979, 23.114], [6.486, 3.094, 24.574], [1.356, 6.29, 20.067], [10.698, 3.516, 17.024], [3.962, 7.112, 16.292], [4.739, 5.861, 22.816], [2.987, 8.349, 24.587], [3.427, 0.839, 16.009], [8.331, 2.117, 13.48], [7.929, 10.402, 15.559], [0.748, 2.286, 19.247], [3.012, 6.522, 13.874], [3.008, 4.598, 17.469], [4.909, 7.293, 12.287], [2.816, 2.066, 17.93], [10.252, 7.558, 16.481], [6.362, 3.209, 13.755], [6.303, 7.276, 20.841], [6.682, 5.086, 16.778], [2.712, 0.981, 20.826], [4.744, 1.685, 19.472], [0.264, 7.684, 14.097], [5.948, 8.746, 14.744], [10.702, 3.037, 14.363], [5.394, 5.595, 14.555], [6.722, 0.092, 18.848], [6.462, 5.366, 12.386]]}, "run_times": ["melt and quench of 2 cells with the learned potential PET-MAD, 64 runs (164 atoms): 2,915 to 5,634 s each on 4 vCPUs (AMD EPYC, Intel Xeon).", "r²SCAN relaxation, 128 runs (164 atoms): 361 to 2,056 s each on 16 vCPUs (AMD EPYC, Intel Xeon).", "HSE06 single point, 4 runs (164 atoms): 862 to 1,192 s each on 16 vCPUs (AMD EPYC)."]}